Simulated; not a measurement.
{"material": "amorphous SiO₂/largely crystalline HfO₂ with an oxide layer of 75% Th and 25% Ge", "family": "dipole layers between amorphous silica and largely crystalline hafnia", "design": {"dopant": "Ge", "codopant": "Th", "share": 75}, "added_cations_1e14_per_cm2": {"Ge": 1.81, "Th": 5.44}, "method": "Learned potentials made this structure. NEP89 quenched the two films, and PET-MAD relaxed them, and then, with every mass set to 25 u, melted the middle of the stack at 5000 K, held it at 3200 K for 4.5 ps, cooled it to 1400 K in 9 ps and then to 100 K, and relaxed it. r²SCAN at 500 eV (PAW, Γ point, dipole correction) then relaxed it for up to 12 steps, towards 0.12 eV/Å. Atoms tagged 0 stayed where the potentials put them, and those tagged 2 moved as one body. The undoped stacks' and crystalline oxides' values were calculated beforehand in the DFT code, with the same PAW files. A threshold shift is the vacuum step of a blank, which is the same stack with a layer of HfO₂, less this stack's.", "check_against_measurements": "This method missed its check: for six elements, differences between mean shifts were 0.32 V off, where 0.25 was allowed and predicting no change gives 0.44. That supports a large change's direction, and not its size. The other quantities are unchecked. No measured shift was compared for Ge. No measured shift was compared for Th.", "limits": "There is no silicon channel, gate metal or fixed charge, and the layer was put at the interface by hand. The potentials have no explicit long-range electrostatics. PET-MAD's energies favour large dipoles more than r²SCAN's do, so it probably exaggerates differences between layers. The slab's free faces can set its gap. The melt's height is fixed by an assumed volume for each oxide, which the added thickness mostly repeats.", "note": "This is one small glass. Its step scatters from glass to glass by 0.6 to 1.2 V, depending on the layer, so only the mean of many is a prediction. A state's shares are as the DFT code divides it among the atoms, and another division would give other shares.", "zero_of_the_shifts": "The blank only adds HfO₂ to HfO₂, which should shift nothing, yet its vacuum step lies 0.26 ± 0.05 V from that of the stack with no layer, for an unknown cause. So the zero of these shifts is unsure by about that much, and those from the blank were mostly more negative than the measured ones.", "threshold_shift_of_all_cells_V": {"mean": -0.305, "standard_error": 0.062, "cells": 126, "mean_from_the_stack_with_no_layer": -0.036}, "r2SCAN": {"vacuum_step_hafnia_less_silica_eV": -2.03, "slab_gap_eV": 4.157, "highest_filled_state_shares": {"O": 0.94, "Si": 0.0, "Hf": 0.01, "Th": 0.05, "Ge": 0.0}, "lowest_empty_state_shares": {"O": 0.51, "Si": 0.01, "Hf": 0.29, "Th": 0.18, "Ge": 0.01}, "threshold_shift_V": 0.206, "largest_force_left_eV_per_angstrom": 0.245, "dopants": {"Ge": {"effective_coordination_number": 3.97, "oxygen_bond_angstrom": 1.745, "share_of_its_oxygens_on_Si": 0.29, "share_of_its_oxygens_on_Hf": 0.29}, "Th": {"effective_coordination_number": 5.47, "oxygen_bond_angstrom": 2.327, "share_of_its_oxygens_on_Si": 0.38, "share_of_its_oxygens_on_Hf": 0.55}}, "Si_O_Si_bridges": 42, "oxygens_on_one_Si": 12, "O_O_bonds": 0}, "structure_from_the_learned_potentials": {"cell_angstrom": [10.5, 10.5, 29.0], "elements": "O Si O O O O O O Si Si O O O Si O O O Si O O Si O O O Si Si O Si Si Si Si O O O O O O Si Si O Si O Si O O O O O Si Si O O O Si O O O Si O O Si O Si O O Si Si O O O O O Hf O O O Hf O O O O O O O O O Hf O Hf O O O O O O O Hf O O O O O Hf O Hf O O O Hf O Hf Hf Hf O O O Hf O Hf Hf O O O Hf Hf O Hf O Hf O O Hf O O O Hf O Hf Hf Hf O Hf O O O O O Th Th O O O Ge O Th O O Th Ge O Th O Th O O O O O", "tags": "110000110001111101010001101100011000100010010101110001001001010101101000212111222211222212122122111221111212222212121111211221222122111112122111111111111111111111111111", "positions_angstrom": [[0.558, 5.627, 11.231], [0.757, 1.139, 9.105], [7.84, 9.416, 5.49], [8.157, 5.403, 7.279], [1.144, 0.239, 5.737], [3.814, 4.537, 5.477], [8.651, 9.4, 12.408], [6.752, 0.957, 9.533], [5.002, 1.686, 6.012], [2.759, 5.348, 6.44], [5.724, 2.92, 5.267], [5.751, 2.23, 14.381], [7.324, 8.938, 10.076], [4.621, 9.99, 11.624], [8.608, 6.948, 11.445], [7.766, 2.057, 12.815], [7.448, 3.324, 8.788], [9.427, 5.585, 11.152], [1.737, 1.59, 7.859], [4.865, 9.71, 10.052], [8.158, 5.497, 5.652], [0.932, 2.723, 5.539], [3.029, 6.828, 5.858], [9.156, 5.033, 9.66], [8.585, 8.537, 11.054], [9.995, 9.21, 8.542], [9.849, 8.656, 10.031], [1.808, 4.921, 12.047], [6.322, 9.556, 6.056], [4.019, 7.942, 6.474], [8.679, 4.283, 8.33], [5.158, 5.617, 9.869], [8.877, 4.529, 12.278], [1.177, 5.092, 6.339], [6.14, 9.698, 7.674], [0.122, 8.522, 5.494], [1.084, 8.515, 12.057], [4.744, 5.787, 8.336], [5.435, 4.437, 5.721], [9.903, 0.354, 8.592], [5.941, 8.775, 13.948], [5.652, 0.36, 5.396], [0.051, 3.935, 6.117], [5.062, 8.822, 15.316], [9.838, 3.474, 7.511], [5.075, 3.04, 9.942], [8.956, 8.503, 7.53], [1.479, 0.052, 10.12], [1.526, 10.056, 11.68], [6.158, 2.349, 8.936], [4.578, 7.365, 7.911], [5.369, 8.294, 5.642], [9.338, 4.465, 5.163], [6.413, 1.3, 13.222], [8.583, 6.984, 5.252], [2.973, 9.179, 6.384], [0.248, 2.359, 10.028], [1.333, 9.26, 6.341], [5.412, 1.902, 7.558], [3.122, 4.52, 11.164], [9.041, 8.372, 5.908], [6.6, 10.337, 14.044], [1.845, 1.586, 6.239], [4.736, 8.39, 17.948], [5.596, 4.886, 7.283], [4.722, 4.363, 10.854], [6.299, 9.913, 9.282], [3.397, 1.702, 5.83], [3.219, 10.418, 16.323], [3.217, 5.222, 8.023], [0.969, 8.95, 7.897], [6.674, 5.241, 5.022], [6.597, 7.75, 23.551], [2.577, 8.499, 14.367], [0.053, 6.011, 23.925], [5.664, 5.708, 15.442], [6.054, 7.504, 16.579], [7.216, 7.504, 18.393], [2.495, 9.507, 23.972], [5.3, 9.498, 23.921], [2.814, 4.252, 22.148], [0.094, 4.263, 21.961], [1.657, 2.512, 20.212], [6.68, 5.986, 20.413], [2.496, 6.001, 23.966], [8.07, 0.753, 22.16], [6.596, 0.75, 23.548], [7.742, 9.503, 23.978], [0.393, 4.109, 19.701], [0.1, 0.754, 21.964], [4.528, 2.474, 20.227], [0.046, 2.514, 23.915], [2.819, 0.752, 22.157], [6.764, 9.409, 19.974], [5.35, 7.744, 21.963], [8.072, 7.757, 22.167], [4.35, 4.73, 16.703], [2.224, 6.06, 13.135], [3.705, 4.304, 18.603], [5.343, 4.249, 21.955], [2.49, 2.506, 23.967], [5.422, 0.848, 12.041], [5.561, 0.565, 19.887], [5.218, 8.738, 12.518], [2.9, 2.439, 18.591], [0.102, 7.768, 21.972], [4.353, 2.71, 16.677], [8.066, 4.258, 22.155], [3.934, 6.001, 22.438], [7.737, 2.503, 23.966], [9.184, 6.007, 22.451], [1.346, 4.255, 23.545], [5.517, 7.628, 19.807], [5.349, 0.746, 21.96], [1.525, 9.256, 19.848], [5.299, 5.994, 23.917], [8.238, 9.415, 18.541], [2.669, 5.55, 16.163], [2.979, 9.557, 18.428], [0.261, 7.713, 19.892], [5.295, 2.502, 23.914], [3.101, 10.197, 12.036], [0.086, 7.321, 14.698], [1.352, 7.757, 23.555], [1.346, 0.756, 23.549], [4.155, 6.17, 20.365], [3.935, 9.502, 22.443], [7.742, 6.0, 23.976], [9.179, 2.507, 22.441], [9.551, 4.692, 18.055], [0.052, 9.515, 23.936], [3.93, 2.503, 22.437], [6.846, 0.891, 18.279], [4.267, 0.711, 18.382], [4.203, 9.468, 20.259], [7.978, 5.692, 18.933], [5.547, 5.874, 17.959], [6.592, 4.251, 23.543], [0.326, 0.718, 19.806], [9.188, 9.507, 22.455], [2.82, 7.755, 22.16], [5.282, 4.483, 19.846], [9.472, 9.476, 20.311], [7.492, 9.098, 16.594], [1.849, 8.312, 17.153], [9.424, 5.96, 20.346], [0.401, 10.122, 15.426], [10.019, 2.387, 12.07], [5.433, 0.734, 16.259], [8.153, 1.054, 15.785], [8.105, 3.929, 15.665], [1.272, 3.563, 17.919], [1.946, 9.401, 15.706], [9.579, 2.514, 20.043], [8.924, 9.539, 14.729], [0.598, 0.545, 12.566], [5.592, 4.404, 12.207], [0.78, 6.111, 16.897], [1.392, 7.547, 13.503], [7.033, 3.853, 18.846], [8.542, 2.462, 17.434], [9.708, 7.797, 18.187], [7.029, 4.405, 13.9], [7.12, 7.75, 14.346], [1.205, 3.599, 12.744], [1.233, 6.096, 19.144], [9.551, 0.476, 18.236], [1.744, 0.726, 18.358]]}, "structure_after_r2SCAN": {"cell_angstrom": [10.5, 10.5, 29.0], "elements": "O Si O O O O O O Si Si O O O Si O O O Si O O Si O O O Si Si O Si Si Si Si O O O O O O Si Si O Si O Si O O O O O Si Si O O O Si O O O Si O O Si O Si O O Si Si O O O O O Hf O O O Hf O O O O O O O O O Hf O Hf O O O O O O O Hf O O O O O Hf O Hf O O O Hf O Hf Hf Hf O O O Hf O Hf Hf O O O Hf Hf O Hf O Hf O O Hf O O O Hf O Hf Hf Hf O Hf O O O O O Th Th O O O Ge O Th O O Th Ge O Th O Th O O O O O", "tags": "110000110001111101010001101100011000100010010101110001001001010101101000212111222211222212122122111221111212222212121111211221222122111112122111111111111111111111111111", "positions_angstrom": [[0.709, 5.674, 11.124], [0.757, 1.149, 9.136], [7.84, 9.416, 5.49], [8.157, 5.403, 7.279], [1.144, 0.239, 5.737], [3.814, 4.537, 5.477], [8.732, 9.476, 12.193], [6.837, 0.922, 9.495], [5.002, 1.686, 6.012], [2.759, 5.348, 6.44], [5.724, 2.92, 5.267], [6.098, 2.408, 14.172], [7.365, 8.86, 9.972], [4.722, 10.053, 11.583], [8.672, 6.925, 11.408], [7.849, 2.245, 12.31], [7.448, 3.324, 8.788], [9.585, 5.616, 11.083], [1.737, 1.59, 7.859], [4.91, 9.748, 10.018], [8.158, 5.497, 5.652], [0.932, 2.723, 5.539], [3.029, 6.828, 5.858], [9.204, 5.043, 9.634], [8.626, 8.496, 10.944], [9.995, 9.21, 8.542], [9.931, 8.566, 9.99], [1.969, 4.934, 11.894], [6.322, 9.556, 6.056], [4.019, 7.942, 6.474], [8.679, 4.283, 8.33], [5.193, 5.592, 9.849], [9.116, 4.605, 12.278], [1.177, 5.092, 6.339], [6.14, 9.698, 7.674], [0.122, 8.522, 5.494], [1.197, 8.504, 12.062], [4.744, 5.787, 8.336], [5.435, 4.437, 5.721], [9.903, 0.354, 8.592], [6.4, 8.999, 13.751], [5.652, 0.36, 5.396], [0.051, 3.935, 6.117], [5.528, 9.073, 15.12], [9.838, 3.474, 7.511], [5.133, 2.964, 9.932], [8.956, 8.503, 7.53], [1.516, 0.037, 10.114], [1.624, 10.038, 11.651], [6.205, 2.303, 8.914], [4.578, 7.365, 7.911], [5.369, 8.294, 5.642], [9.338, 4.465, 5.163], [6.617, 1.47, 12.946], [8.583, 6.984, 5.252], [2.973, 9.179, 6.384], [0.285, 2.302, 10.169], [1.333, 9.26, 6.341], [5.412, 1.902, 7.558], [3.138, 4.337, 10.953], [9.041, 8.372, 5.908], [7.01, 10.581, 13.815], [1.845, 1.586, 6.239], [5.352, 8.627, 17.67], [5.596, 4.886, 7.283], [4.749, 4.3, 10.768], [6.345, 9.896, 9.252], [3.397, 1.702, 5.83], [3.629, 10.549, 16.087], [3.217, 5.222, 8.023], [0.969, 8.95, 7.897], [6.674, 5.241, 5.022], [7.291, 7.96, 23.234], [3.066, 8.416, 14.189], [0.747, 6.221, 23.607], [6.066, 5.962, 15.127], [6.597, 7.705, 16.267], [7.86, 7.671, 17.95], [3.189, 9.717, 23.654], [5.994, 9.708, 23.603], [3.508, 4.462, 21.83], [0.788, 4.473, 21.644], [2.263, 2.755, 19.937], [7.332, 6.25, 20.081], [3.19, 6.211, 23.648], [8.763, 0.963, 21.843], [7.289, 0.96, 23.23], [8.435, 9.713, 23.66], [0.996, 4.286, 19.419], [0.794, 0.964, 21.647], [5.182, 2.686, 19.92], [0.74, 2.724, 23.598], [3.513, 0.962, 21.839], [7.452, 9.699, 19.477], [6.044, 7.954, 21.645], [8.766, 7.967, 21.849], [4.87, 4.9, 16.448], [2.676, 6.121, 12.746], [4.284, 4.508, 18.351], [6.037, 4.459, 21.638], [3.183, 2.716, 23.649], [5.426, 0.96, 12.001], [6.22, 0.836, 19.516], [5.522, 8.878, 12.417], [3.47, 2.63, 18.295], [0.796, 7.978, 21.654], [4.661, 2.882, 16.417], [8.76, 4.468, 21.837], [4.628, 6.211, 22.121], [8.431, 2.713, 23.649], [9.878, 6.217, 22.133], [2.04, 4.465, 23.227], [6.162, 7.866, 19.483], [6.043, 0.956, 21.642], [2.22, 9.368, 19.644], [5.993, 6.204, 23.599], [8.974, 9.505, 18.138], [3.251, 5.666, 15.825], [3.571, 9.707, 18.224], [0.955, 7.862, 19.594], [5.988, 2.712, 23.596], [3.197, 10.176, 12.022], [0.622, 7.085, 14.574], [2.046, 7.967, 23.237], [2.04, 0.966, 23.232], [4.811, 6.421, 20.047], [4.629, 9.712, 22.126], [8.436, 6.21, 23.658], [9.873, 2.717, 22.124], [10.108, 4.818, 17.682], [0.745, 9.725, 23.618], [4.624, 2.713, 22.119], [7.257, 1.396, 17.738], [4.8, 0.889, 18.126], [4.911, 9.686, 19.974], [8.605, 5.894, 18.62], [6.103, 6.09, 17.65], [7.286, 4.461, 23.226], [0.846, 0.953, 19.507], [9.882, 9.717, 22.138], [3.514, 7.965, 21.842], [5.912, 4.711, 19.529], [10.154, 9.67, 19.972], [8.084, 9.529, 16.282], [2.536, 8.33, 17.02], [10.058, 6.126, 20.03], [0.89, 9.893, 15.368], [10.174, 2.433, 12.297], [5.736, 0.919, 15.982], [9.382, 1.52, 14.872], [8.167, 4.042, 15.495], [1.843, 3.73, 17.616], [2.503, 9.347, 15.538], [10.171, 2.702, 19.826], [9.494, 9.832, 14.346], [0.692, 0.449, 12.628], [5.569, 4.425, 12.142], [1.352, 6.168, 16.624], [1.825, 7.494, 13.36], [7.636, 4.103, 18.574], [9.07, 2.686, 16.941], [10.358, 7.922, 17.899], [7.169, 4.606, 13.613], [7.548, 7.956, 14.192], [1.344, 3.758, 12.804], [1.851, 6.198, 18.907], [10.033, 0.749, 17.917], [2.3, 0.887, 18.152]]}, "run_times": ["melt and quench of 2 cells with the learned potential PET-MAD, 64 runs (168 atoms): 3,576 to 6,918 s each on 4 vCPUs (AMD EPYC, Intel Xeon).", "r²SCAN relaxation, 127 runs (168 atoms): 183 to 1,219 s each on 16 vCPUs (AMD EPYC, Intel Xeon).", "HSE06 single point, 4 runs (168 atoms): 518 to 1,259 s each on 16 vCPUs (AMD EPYC, Intel Xeon)."]}